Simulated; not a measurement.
{"material": "monolayer GaSe on Bi(01-12)", "family": "contacts to monolayer semiconductors", "design": {"channel": "GaSe", "contact": "Bi", "face": "(01-12)"}, "system": "monolayer GaSe on Bi(01-12)", "channel": "GaSe", "contact": "Bi", "contact_structure": "arsenic type", "contact_face": "(01-12)", "method": "One unstrained sheet on a slab of the contact, relaxed in r²SCAN+rVV10 by our DFT code, with 0.1 eV of Gaussian smearing, from a structure that the learned potential PET-MAD had chosen and relaxed. The Fermi level and the electrostatic potential are from r²SCAN+rVV10 single points in our DFT code. The work of separation is from r²SCAN+rVV10 single points on the whole and its two parts, in our DFT code. The free sheet's HSE06 band edges, from our DFT code, with corrections for spin–orbit coupling and the k-mesh from r²SCAN+rVV10 in VASP 6.6.1 (our patched build), are placed by the electrostatic potential at the sheet's innermost atoms. The values are the cells' weighted mean.", "check_against_measurements": {"summary": "Against published spectra of 18 monolayers on clean conductors (such as those of Bruix et al.), hole barriers were 0.20 eV off (root mean square, and 0.64 at worst), and the change from one channel to another 0.13 eV off, while three monolayer transistors' electron barriers (Xing et al. and Liu et al.) were 0.16 to 0.63 eV under the calculated ones. The change from one contact to another is much less sure: in those spectra it was 0.23 eV off, no better than predicting no change (0.20), and in devices, mostly of thicker flakes that were calculated as one sheet, it was 0.34 eV off against 0.42, a gain that rests on one laboratory's series, with only 5 of 14 large calculated changes measured at half their size or more. One more measured contact gave no result, as its relaxation didn't settle. A later comparison, with one spectrum each of MoSSe, WSSe, PtTe₂, phosphorene, arsenene and PbI₂ (such as that of Sakano et al.), was worse: their hole barriers were 0.38 eV off (0.73 for phosphorene), and a change of channel 0.41 eV, against 0.73 for predicting none. Beyond those, only the dichalcogenides of Mo and W, PtSe₂, InSe and GaSe were compared. The other properties, the metallic compounds and most of the other contacts weren't.", "properties": {"electron barrier": {"bar": "missed, with an error of 0.23 eV in a change of contact in spectra, against 0.20 for predicting no change, though it met the bar in devices and, over all the spectra, for a change of channel", "least_change_taken_as_resolved": "0.45 eV"}, "hole barrier": {"bar": "missed, with an error of 0.23 eV in a change of contact in spectra, against 0.20 for predicting no change, though it met the bar in devices and, over all the spectra, for a change of channel", "least_change_taken_as_resolved": "0.45 eV"}}, "failed": {"a barrier's change between two contacts, against spectra": "an error in a change of 0.23 eV, against a bar of 0.40 and 0.20 for predicting no change, though it beat that against devices"}}, "limits": "This is an ideal, clean and static contact to an undoped sheet, unlike a metal that is evaporated straight onto one. The free sheet's edges are moved rigidly, which leaves out the contact's screening of the gap and the mixing of their states. Barriers read from transistors can be far lower. Only pure Fe, Co and Ni have spin, and no charge density wave is looked for, though a contact's free top layer can relax into one. The sheet can shift one thin slab's work function by up to about 0.3 eV.", "definitions": "The electron barrier is the sheet's conduction edge less the Fermi level, and the hole barrier the Fermi level less its valence edge. The spacing is between the two facing planes of atoms. The work of separation parts the two without letting either relax.", "free_sheet": {"structure": "GaSe type", "lattice_A": [3.75, 3.75], "ionisation_energy_eV": 6.312, "electron_affinity_eV": 3.324}, "values": {"electron_barrier_eV": 0.818, "hole_barrier_eV": 2.17, "work_function_of_slab_underside_eV": 4.16, "vacuum_level_change_on_adding_sheet_eV": -0.01, "rigid_work_of_separation_J_per_m2": 0.29, "spacing_between_outer_planes_A": 3.391}, "cells": [{"contact_thickness": "6 planes", "contact_strains": [0.0129, -0.012], "area_A2": 194.88, "weight": 0.5, "values": {"electron_barrier_eV": 0.971, "hole_barrier_eV": 2.016, "work_function_of_slab_underside_eV": 4.313, "vacuum_level_change_on_adding_sheet_eV": -0.013, "rigid_work_of_separation_J_per_m2": 0.276, "spacing_between_outer_planes_A": 3.534}, "largest_force_eV_per_A": 0.019, "structure_from_learned_potential": {"cell_A": [[-3.75, 12.991, 0.0], [-15.001, 0.0, 0.0], [0.0, 0.0, 28.719]], "symbols": ["Ga", "Ga", "Se", "Se", "Ga", "Ga", "Se", "Se", "Ga", "Ga", "Se", "Se", "Ga", "Ga", "Se", "Se", "Ga", "Ga", "Se", "Se", "Ga", "Ga", "Se", "Se", "Ga", "Ga", "Se", "Se", "Ga", "Ga", "Se", "Se", "Ga", "Ga", "Se", "Se", "Ga", "Ga", "Se", "Se", "Ga", "Ga", "Se", "Se", "Ga", "Ga", "Se", "Se", "Ga", "Ga", "Se", "Se", "Ga", "Ga", "Se", "Se", "Ga", "Ga", "Se", "Se", "Ga", "Ga", "Se", "Se", "Bi", "Bi", "Bi", "Bi", "Bi", "Bi", "Bi", "Bi", "Bi", "Bi", "Bi", "Bi", "Bi", "Bi", "Bi", "Bi", "Bi", "Bi", "Bi", "Bi", "Bi", "Bi", "Bi", "Bi", "Bi", "Bi", "Bi", "Bi", "Bi", "Bi", "Bi", "Bi", "Bi", "Bi", "Bi", "Bi", "Bi", "Bi", "Bi", "Bi", "Bi", "Bi", "Bi", "Bi", "Bi", "Bi", "Bi", "Bi", "Bi", "Bi", "Bi", "Bi", "Bi", "Bi"], "positions_A": [[-24.788, 9.54, 20.553], [-24.787, 9.538, 18.11], [-24.78, 11.71, 21.713], [-24.786, 11.698, 16.928], [-26.658, 12.792, 20.546], [-26.653, 12.794, 18.1], [-26.656, 14.957, 21.714], [-26.656, 14.954, 16.918], [-28.531, 16.038, 20.546], [-28.525, 16.034, 18.1], [-28.535, 18.203, 21.717], [-28.527, 18.197, 16.919], [-30.408, 19.283, 20.542], [-30.404, 19.279, 18.094], [-30.412, 21.447, 21.718], [-30.397, 21.443, 16.92], [-21.03, 9.547, 20.541], [-21.023, 9.551, 18.095], [-21.032, 11.713, 21.706], [-21.027, 11.709, 16.904], [-22.908, 12.789, 20.534], [-22.903, 12.785, 18.086], [-22.91, 14.952, 21.71], [-22.903, 14.95, 16.912], [-24.783, 16.036, 20.536], [-24.778, 16.034, 18.089], [-24.784, 18.197, 21.719], [-24.77, 18.201, 16.919], [-26.658, 19.28, 20.546], [-26.648, 19.274, 18.097], [-26.654, 21.45, 21.709], [-26.654, 21.453, 16.943], [-17.283, 9.542, 20.532], [-17.28, 9.537, 18.084], [-17.288, 11.703, 21.71], [-17.274, 11.699, 16.906], [-19.156, 12.787, 20.53], [-19.149, 12.783, 18.081], [-19.159, 14.948, 21.712], [-19.144, 14.958, 16.923], [-21.034, 16.032, 20.544], [-21.027, 16.025, 18.098], [-21.03, 18.202, 21.708], [-21.03, 18.204, 16.946], [-22.913, 19.286, 20.552], [-22.912, 19.286, 18.108], [-22.906, 21.456, 21.711], [-22.911, 21.443, 16.922], [-13.531, 9.538, 20.54], [-13.522, 9.533, 18.093], [-13.532, 11.704, 21.71], [-13.524, 11.709, 16.933], [-15.413, 12.784, 20.547], [-15.408, 12.777, 18.102], [-15.406, 14.953, 21.711], [-15.408, 14.949, 16.944], [-17.286, 16.039, 20.552], [-17.283, 16.042, 18.109], [-17.282, 18.206, 21.717], [-17.28, 18.198, 16.923], [-19.154, 19.288, 20.543], [-19.145, 19.288, 18.098], [-19.16, 21.454, 21.709], [-19.149, 21.449, 16.914], [0.277, 0.055, 13.459], [-0.958, 4.37, 13.448], [-5.56, 2.95, 13.453], [-10.125, 1.486, 13.449], [-2.222, 8.714, 13.457], [-6.792, 7.263, 13.454], [-11.392, 5.838, 13.453], [-8.046, 11.601, 13.452], [-12.636, 10.148, 13.459], [-8.109, 4.563, 13.382], [-9.353, 8.896, 13.371], [-13.945, 7.446, 13.38], [-3.521, 6.003, 13.369], [-6.852, 0.241, 13.38], [-15.19, 11.775, 13.374], [-4.77, 10.34, 13.386], [-12.683, 3.126, 13.376], [-2.276, 1.668, 13.382], [-5.168, 10.183, 10.231], [-2.667, 1.522, 10.231], [-7.251, 0.078, 10.231], [-15.585, 11.626, 10.231], [-3.918, 5.852, 10.231], [-8.501, 4.409, 10.231], [-13.085, 2.966, 10.231], [-9.751, 8.739, 10.231], [-14.335, 7.296, 10.231], [-9.852, 1.622, 10.269], [-11.102, 5.952, 10.269], [-15.686, 4.508, 10.269], [-5.268, 3.065, 10.269], [-12.352, 10.282, 10.269], [-16.936, 8.839, 10.269], [-6.518, 7.395, 10.269], [-14.436, 0.178, 10.269], [-7.768, 11.726, 10.269], [-6.585, 7.374, 7.07], [-7.835, 11.705, 7.07], [-12.419, 10.261, 7.07], [-17.002, 8.818, 7.07], [-5.335, 3.044, 7.07], [-9.918, 1.601, 7.07], [-14.502, 0.157, 7.07], [-11.169, 5.931, 7.07], [-15.752, 4.488, 7.07], [-15.019, 11.804, 7.0], [-12.519, 3.144, 7.0], [-2.102, 1.7, 7.0], [-6.686, 0.257, 7.0], [-13.769, 7.474, 7.0], [-3.352, 6.03, 7.0], [-7.936, 4.587, 7.0], [-4.602, 10.361, 7.0], [-9.186, 8.917, 7.0]]}, "structure_after_dft": {"cell_A": [[-3.75, 12.991, 0.0], [-15.001, 0.0, 0.0], [0.0, 0.0, 28.719]], "symbols": ["Ga", "Ga", "Se", "Se", "Ga", "Ga", "Se", "Se", "Ga", "Ga", "Se", "Se", "Ga", "Ga", "Se", "Se", "Ga", "Ga", "Se", "Se", "Ga", "Ga", "Se", "Se", "Ga", "Ga", "Se", "Se", "Ga", "Ga", "Se", "Se", "Ga", "Ga", "Se", "Se", "Ga", "Ga", "Se", "Se", "Ga", "Ga", "Se", "Se", "Ga", "Ga", "Se", "Se", "Ga", "Ga", "Se", "Se", "Ga", "Ga", "Se", "Se", "Ga", "Ga", "Se", "Se", "Ga", "Ga", "Se", "Se", "Bi", "Bi", "Bi", "Bi", "Bi", "Bi", "Bi", "Bi", "Bi", "Bi", "Bi", "Bi", "Bi", "Bi", "Bi", "Bi", "Bi", "Bi", "Bi", "Bi", "Bi", "Bi", "Bi", "Bi", "Bi", "Bi", "Bi", "Bi", "Bi", "Bi", "Bi", "Bi", "Bi", "Bi", "Bi", "Bi", "Bi", "Bi", "Bi", "Bi", "Bi", "Bi", "Bi", "Bi", "Bi", "Bi", "Bi", "Bi", "Bi", "Bi", "Bi", "Bi", "Bi", "Bi"], "positions_A": [[-24.788, 9.537, 20.538], [-24.794, 9.535, 18.11], [-24.781, 11.705, 21.691], [-24.792, 11.698, 16.945], [-26.656, 12.794, 20.536], [-26.658, 12.798, 18.107], [-26.655, 14.958, 21.693], [-26.661, 14.952, 16.917], [-28.53, 16.035, 20.527], [-28.527, 16.034, 18.095], [-28.535, 18.202, 21.681], [-28.531, 18.198, 16.924], [-30.411, 19.282, 20.52], [-30.412, 19.281, 18.085], [-30.413, 21.442, 21.691], [-30.402, 21.445, 16.916], [-21.028, 9.545, 20.533], [-21.026, 9.548, 18.103], [-21.031, 11.711, 21.688], [-21.033, 11.706, 16.919], [-22.908, 12.785, 20.524], [-22.907, 12.783, 18.091], [-22.912, 14.951, 21.683], [-22.905, 14.948, 16.922], [-24.784, 16.035, 20.519], [-24.784, 16.034, 18.083], [-24.786, 18.194, 21.692], [-24.775, 18.201, 16.918], [-26.654, 19.278, 20.524], [-26.651, 19.275, 18.092], [-26.655, 21.445, 21.684], [-26.658, 21.454, 16.955], [-17.285, 9.537, 20.522], [-17.286, 9.536, 18.088], [-17.287, 11.7, 21.688], [-17.278, 11.699, 16.918], [-19.156, 12.787, 20.519], [-19.154, 12.786, 18.084], [-19.158, 14.947, 21.69], [-19.15, 14.957, 16.929], [-21.032, 16.029, 20.529], [-21.031, 16.025, 18.099], [-21.03, 18.198, 21.684], [-21.037, 18.202, 16.96], [-22.913, 19.284, 20.539], [-22.919, 19.285, 18.112], [-22.906, 21.45, 21.695], [-22.916, 21.442, 16.931], [-13.528, 9.537, 20.521], [-13.525, 9.535, 18.087], [-13.53, 11.701, 21.687], [-13.527, 11.711, 16.943], [-15.41, 12.782, 20.534], [-15.413, 12.778, 18.106], [-15.405, 14.952, 21.686], [-15.415, 14.949, 16.956], [-17.285, 16.04, 20.538], [-17.29, 16.043, 18.11], [-17.28, 18.204, 21.696], [-17.288, 18.196, 16.92], [-19.152, 19.286, 20.53], [-19.149, 19.286, 18.099], [-19.157, 21.453, 21.684], [-19.156, 21.448, 16.923], [0.296, 0.06, 13.403], [-0.948, 4.378, 13.395], [-5.535, 2.952, 13.401], [-10.112, 1.494, 13.393], [-2.196, 8.723, 13.395], [-6.785, 7.266, 13.398], [-11.366, 5.84, 13.398], [-8.028, 11.604, 13.393], [-12.621, 10.158, 13.401], [-8.082, 4.555, 13.35], [-9.328, 8.891, 13.336], [-13.911, 7.445, 13.352], [-3.49, 6.008, 13.337], [-6.819, 0.236, 13.346], [-15.165, 11.774, 13.34], [-4.739, 10.337, 13.35], [-12.653, 3.124, 13.34], [-2.249, 1.667, 13.345], [-5.168, 10.183, 10.23], [-2.667, 1.522, 10.23], [-7.251, 0.078, 10.23], [-15.585, 11.626, 10.23], [-3.918, 5.852, 10.23], [-8.501, 4.409, 10.23], [-13.085, 2.966, 10.23], [-9.751, 8.739, 10.23], [-14.335, 7.296, 10.23], [-9.852, 1.622, 10.25], [-11.102, 5.952, 10.25], [-15.686, 4.508, 10.25], [-5.268, 3.065, 10.25], [-12.352, 10.282, 10.25], [-16.936, 8.839, 10.25], [-6.518, 7.395, 10.25], [-14.436, 0.178, 10.25], [-7.768, 11.726, 10.25], [-6.585, 7.374, 7.093], [-7.835, 11.705, 7.093], [-12.419, 10.261, 7.093], [-17.002, 8.818, 7.093], [-5.335, 3.044, 7.093], [-9.918, 1.601, 7.093], [-14.502, 0.157, 7.093], [-11.169, 5.931, 7.093], [-15.752, 4.488, 7.093], [-15.019, 11.804, 7.094], [-12.519, 3.144, 7.094], [-2.102, 1.7, 7.094], [-6.686, 0.257, 7.094], [-13.769, 7.474, 7.094], [-3.352, 6.03, 7.094], [-7.936, 4.587, 7.094], [-4.602, 10.361, 7.094], [-9.186, 8.917, 7.094]]}}, {"contact_thickness": "8 planes", "contact_strains": [0.0129, -0.012], "area_A2": 194.88, "weight": 0.5, "values": {"electron_barrier_eV": 0.664, "hole_barrier_eV": 2.324, "work_function_of_slab_underside_eV": 4.006, "vacuum_level_change_on_adding_sheet_eV": -0.007, "rigid_work_of_separation_J_per_m2": 0.305, "spacing_between_outer_planes_A": 3.249}, "largest_force_eV_per_A": 0.036, "structure_from_learned_potential": {"cell_A": [[-3.75, 12.991, 0.0], [-15.001, 0.0, 0.0], [0.0, 0.0, 31.882]], "symbols": ["Ga", "Ga", "Se", "Se", "Ga", "Ga", "Se", "Se", "Ga", "Ga", "Se", "Se", "Ga", "Ga", "Se", "Se", "Ga", "Ga", "Se", "Se", "Ga", "Ga", "Se", "Se", "Ga", "Ga", "Se", "Se", "Ga", "Ga", "Se", "Se", "Ga", "Ga", "Se", "Se", "Ga", "Ga", "Se", "Se", "Ga", "Ga", "Se", "Se", "Ga", "Ga", "Se", "Se", "Ga", "Ga", "Se", "Se", "Ga", "Ga", "Se", "Se", "Ga", "Ga", "Se", "Se", "Ga", "Ga", "Se", "Se", "Bi", "Bi", "Bi", "Bi", "Bi", "Bi", "Bi", "Bi", "Bi", "Bi", "Bi", "Bi", "Bi", "Bi", "Bi", "Bi", "Bi", "Bi", "Bi", "Bi", "Bi", "Bi", "Bi", "Bi", "Bi", "Bi", "Bi", "Bi", "Bi", "Bi", "Bi", "Bi", "Bi", "Bi", "Bi", "Bi", "Bi", "Bi", "Bi", "Bi", "Bi", "Bi", "Bi", "Bi", "Bi", "Bi", "Bi", "Bi", "Bi", "Bi", "Bi", "Bi", "Bi", "Bi", "Bi", "Bi", "Bi", "Bi", "Bi", "Bi", "Bi", "Bi", "Bi", "Bi", "Bi", "Bi", "Bi", "Bi", "Bi", "Bi", "Bi", "Bi"], "positions_A": [[-24.756, 9.578, 23.714], [-24.759, 9.573, 21.272], [-24.753, 11.744, 24.881], [-24.754, 11.736, 20.097], [-26.628, 12.828, 23.71], [-26.626, 12.83, 21.265], [-26.628, 14.992, 24.88], [-26.625, 14.992, 20.085], [-28.501, 16.074, 23.707], [-28.497, 16.072, 21.261], [-28.502, 18.24, 24.876], [-28.502, 18.238, 20.09], [-30.379, 19.32, 23.709], [-30.379, 19.319, 21.264], [-30.379, 21.485, 24.882], [-30.375, 21.482, 20.087], [-21.0, 9.581, 23.708], [-20.996, 9.587, 21.262], [-21.001, 11.745, 24.88], [-20.998, 11.75, 20.083], [-22.878, 12.823, 23.71], [-22.875, 12.822, 21.264], [-22.878, 14.99, 24.878], [-22.879, 14.987, 20.092], [-24.753, 16.074, 23.71], [-24.753, 16.072, 21.266], [-24.752, 18.239, 24.881], [-24.749, 18.235, 20.086], [-26.626, 19.32, 23.709], [-26.623, 19.314, 21.264], [-26.625, 21.488, 24.875], [-26.626, 21.491, 20.103], [-17.254, 9.577, 23.707], [-17.254, 9.574, 21.261], [-17.253, 11.742, 24.879], [-17.254, 11.736, 20.084], [-19.127, 12.825, 23.708], [-19.124, 12.824, 21.262], [-19.126, 14.99, 24.88], [-19.121, 14.991, 20.086], [-21.002, 16.071, 23.71], [-20.999, 16.063, 21.266], [-21.001, 18.24, 24.873], [-21.002, 18.239, 20.107], [-22.881, 19.322, 23.712], [-22.886, 19.321, 21.269], [-22.877, 21.488, 24.88], [-22.88, 21.481, 20.088], [-13.5, 9.578, 23.709], [-13.495, 9.575, 21.264], [-13.501, 11.744, 24.878], [-13.497, 11.746, 20.094], [-15.379, 12.823, 23.711], [-15.381, 12.813, 21.267], [-15.377, 14.992, 24.874], [-15.38, 14.985, 20.105], [-17.255, 16.076, 23.711], [-17.258, 16.078, 21.267], [-17.252, 18.24, 24.881], [-17.25, 18.237, 20.085], [-19.124, 19.322, 23.706], [-19.118, 19.326, 21.26], [-19.127, 21.488, 24.876], [-19.123, 21.492, 20.088], [0.248, 0.057, 16.625], [-0.999, 4.388, 16.622], [-5.586, 2.944, 16.623], [-10.166, 1.502, 16.623], [-2.253, 8.719, 16.625], [-6.834, 7.274, 16.624], [-11.422, 5.831, 16.623], [-8.086, 11.603, 16.625], [-12.671, 10.157, 16.625], [-8.181, 4.535, 16.636], [-9.435, 8.866, 16.635], [-14.02, 7.42, 16.636], [-3.601, 5.979, 16.632], [-6.934, 0.207, 16.638], [-15.266, 11.754, 16.636], [-4.849, 10.312, 16.639], [-12.769, 3.093, 16.637], [-2.347, 1.648, 16.637], [-5.168, 10.183, 13.613], [-2.667, 1.522, 13.613], [-7.251, 0.078, 13.613], [-15.585, 11.626, 13.613], [-3.918, 5.852, 13.613], [-8.501, 4.409, 13.613], [-13.085, 2.966, 13.613], [-9.751, 8.739, 13.613], [-14.335, 7.296, 13.613], [-9.852, 1.622, 13.597], [-11.102, 5.952, 13.597], [-15.686, 4.508, 13.597], [-5.268, 3.065, 13.597], [-12.352, 10.282, 13.597], [-16.936, 8.839, 13.597], [-6.518, 7.395, 13.597], [-14.436, 0.178, 13.597], [-7.768, 11.726, 13.597], [-6.585, 7.374, 10.039], [-7.835, 11.705, 10.039], [-12.419, 10.261, 10.039], [-17.002, 8.818, 10.039], [-5.335, 3.044, 10.039], [-9.918, 1.601, 10.039], [-14.502, 0.157, 10.039], [-11.169, 5.931, 10.039], [-15.752, 4.488, 10.039], [-15.019, 11.804, 10.052], [-12.519, 3.144, 10.052], [-2.102, 1.7, 10.052], [-6.686, 0.257, 10.052], [-13.769, 7.474, 10.052], [-3.352, 6.03, 10.052], [-7.936, 4.587, 10.052], [-4.602, 10.361, 10.052], [-9.186, 8.917, 10.052], [-8.002, 4.566, 7.035], [-9.252, 8.896, 7.035], [-13.836, 7.453, 7.035], [-3.419, 6.01, 7.035], [-6.752, 0.236, 7.035], [-15.086, 11.783, 7.035], [-4.669, 10.34, 7.035], [-12.586, 3.123, 7.035], [-2.169, 1.679, 7.035], [-16.437, 8.996, 7.0], [-13.937, 0.335, 7.0], [-7.27, 11.883, 7.0], [-11.853, 10.44, 7.0], [-15.187, 4.666, 7.0], [-4.769, 3.222, 7.0], [-9.353, 1.779, 7.0], [-6.02, 7.552, 7.0], [-10.603, 6.109, 7.0]]}, "structure_after_dft": {"cell_A": [[-3.75, 12.991, 0.0], [-15.001, 0.0, 0.0], [0.0, 0.0, 31.882]], "symbols": ["Ga", "Ga", "Se", "Se", "Ga", "Ga", "Se", "Se", "Ga", "Ga", "Se", "Se", "Ga", "Ga", "Se", "Se", "Ga", "Ga", "Se", "Se", "Ga", "Ga", "Se", "Se", "Ga", "Ga", "Se", "Se", "Ga", "Ga", "Se", "Se", "Ga", "Ga", "Se", "Se", "Ga", "Ga", "Se", "Se", "Ga", "Ga", "Se", "Se", "Ga", "Ga", "Se", "Se", "Ga", "Ga", "Se", "Se", "Ga", "Ga", "Se", "Se", "Ga", "Ga", "Se", "Se", "Ga", "Ga", "Se", "Se", "Bi", "Bi", "Bi", "Bi", "Bi", "Bi", "Bi", "Bi", "Bi", "Bi", "Bi", "Bi", "Bi", "Bi", "Bi", "Bi", "Bi", "Bi", "Bi", "Bi", "Bi", "Bi", "Bi", "Bi", "Bi", "Bi", "Bi", "Bi", "Bi", "Bi", "Bi", "Bi", "Bi", "Bi", "Bi", "Bi", "Bi", "Bi", "Bi", "Bi", "Bi", "Bi", "Bi", "Bi", "Bi", "Bi", "Bi", "Bi", "Bi", "Bi", "Bi", "Bi", "Bi", "Bi", "Bi", "Bi", "Bi", "Bi", "Bi", "Bi", "Bi", "Bi", "Bi", "Bi", "Bi", "Bi", "Bi", "Bi", "Bi", "Bi", "Bi", "Bi"], "positions_A": [[-24.774, 9.573, 23.67], [-24.771, 9.566, 21.238], [-24.768, 11.741, 24.827], [-24.76, 11.734, 20.081], [-26.637, 12.838, 23.671], [-26.632, 12.84, 21.237], [-26.642, 14.998, 24.84], [-26.644, 15.001, 20.054], [-28.512, 16.082, 23.673], [-28.504, 16.083, 21.241], [-28.521, 18.25, 24.827], [-28.53, 18.251, 20.071], [-30.403, 19.33, 23.671], [-30.404, 19.332, 21.236], [-30.398, 21.491, 24.838], [-30.393, 21.487, 20.047], [-21.007, 9.592, 23.671], [-20.998, 9.594, 21.237], [-21.017, 11.754, 24.835], [-21.022, 11.759, 20.058], [-22.894, 12.832, 23.673], [-22.889, 12.833, 21.24], [-22.897, 15.0, 24.829], [-22.904, 14.998, 20.068], [-24.775, 16.083, 23.67], [-24.774, 16.085, 21.233], [-24.77, 18.243, 24.838], [-24.759, 18.241, 20.046], [-26.639, 19.319, 23.663], [-26.632, 19.313, 21.228], [-26.637, 21.489, 24.816], [-26.623, 21.49, 20.087], [-17.275, 9.585, 23.673], [-17.274, 9.586, 21.239], [-17.274, 11.749, 24.834], [-17.274, 11.746, 20.057], [-19.145, 12.834, 23.666], [-19.141, 12.834, 21.229], [-19.141, 14.995, 24.832], [-19.127, 14.996, 20.053], [-21.016, 16.067, 23.665], [-21.008, 16.058, 21.232], [-21.013, 18.239, 24.815], [-21.001, 18.237, 20.098], [-22.898, 19.323, 23.672], [-22.896, 19.32, 21.239], [-22.894, 21.487, 24.836], [-22.888, 21.481, 20.065], [-13.514, 9.582, 23.663], [-13.508, 9.579, 21.227], [-13.512, 11.747, 24.824], [-13.498, 11.75, 20.069], [-15.395, 12.817, 23.669], [-15.39, 12.808, 21.237], [-15.39, 14.99, 24.819], [-15.38, 14.983, 20.095], [-17.268, 16.081, 23.672], [-17.266, 16.082, 21.238], [-17.268, 18.242, 24.841], [-17.266, 18.241, 20.054], [-19.132, 19.332, 23.672], [-19.122, 19.334, 21.239], [-19.143, 21.499, 24.828], [-19.151, 21.503, 20.068], [0.24, 0.049, 16.445], [-1.03, 4.384, 16.446], [-5.586, 2.935, 16.444], [-10.194, 1.497, 16.447], [-2.258, 8.71, 16.446], [-6.862, 7.27, 16.445], [-11.419, 5.823, 16.445], [-8.101, 11.6, 16.446], [-12.688, 10.155, 16.444], [-8.166, 4.525, 16.823], [-9.445, 8.873, 16.814], [-13.997, 7.416, 16.823], [-3.613, 5.991, 16.812], [-6.929, 0.214, 16.816], [-15.27, 11.751, 16.816], [-4.834, 10.31, 16.82], [-12.774, 3.106, 16.814], [-2.341, 1.64, 16.821], [-5.168, 10.183, 13.797], [-2.667, 1.522, 13.797], [-7.251, 0.078, 13.797], [-15.585, 11.626, 13.797], [-3.918, 5.852, 13.797], [-8.501, 4.409, 13.797], [-13.085, 2.966, 13.797], [-9.751, 8.739, 13.797], [-14.335, 7.296, 13.797], [-9.852, 1.622, 13.424], [-11.102, 5.952, 13.424], [-15.686, 4.508, 13.424], [-5.268, 3.065, 13.424], [-12.352, 10.282, 13.424], [-16.936, 8.839, 13.424], [-6.518, 7.395, 13.424], [-14.436, 0.178, 13.424], [-7.768, 11.726, 13.424], [-6.585, 7.374, 9.904], [-7.835, 11.705, 9.904], [-12.419, 10.261, 9.904], [-17.002, 8.818, 9.904], [-5.335, 3.044, 9.904], [-9.918, 1.601, 9.904], [-14.502, 0.157, 9.904], [-11.169, 5.931, 9.904], [-15.752, 4.488, 9.904], [-15.019, 11.804, 10.299], [-12.519, 3.144, 10.299], [-2.102, 1.7, 10.299], [-6.686, 0.257, 10.299], [-13.769, 7.474, 10.299], [-3.352, 6.03, 10.299], [-7.936, 4.587, 10.299], [-4.602, 10.361, 10.299], [-9.186, 8.917, 10.299], [-8.002, 4.566, 7.287], [-9.252, 8.896, 7.287], [-13.836, 7.453, 7.287], [-3.419, 6.01, 7.287], [-6.752, 0.236, 7.287], [-15.086, 11.783, 7.287], [-4.669, 10.34, 7.287], [-12.586, 3.123, 7.287], [-2.169, 1.679, 7.287], [-16.437, 8.996, 6.874], [-13.937, 0.335, 6.874], [-7.27, 11.883, 6.874], [-11.853, 10.44, 6.874], [-15.187, 4.666, 6.874], [-4.769, 3.222, 6.874], [-9.353, 1.779, 6.874], [-6.02, 7.552, 6.874], [-10.603, 6.109, 6.874]]}}], "notes_on_the_results": {"notes": ["in the first cell, the slab no longer has its crystal's structure, since two of its planes that were built 0.21 Å apart are now nearly level (0.02 Å apart)", "in the second cell, the slab no longer has its crystal's structure, since two of its planes that were built 0.21 Å apart have changed places, and lie 0.40 Å apart"]}, "run_times": ["starting structure from the learned potential PET-MAD, 2 runs (118 to 136 atoms): 35 to 37 s each on 16 vCPUs (AMD EPYC).", "r²SCAN+rVV10 relaxation in our DFT code, 2 runs (118 to 136 atoms): 1,439 to 3,567 s each on 60 vCPUs (AMD EPYC, Intel Xeon).", "r²SCAN+rVV10 single point in our DFT code, 2 runs (118 to 136 atoms): 229 to 290 s each on 60 vCPUs (AMD EPYC, Intel Xeon).", "r²SCAN+rVV10 single points on the whole and its two parts in our DFT code (118 atoms): 325 s on 60 vCPUs (Intel Xeon).", "r²SCAN+rVV10 single points on the whole and its two parts in our DFT code (136 atoms): 563 s on 60 vCPUs (AMD EPYC)."]}